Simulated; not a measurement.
{"formula": "Ag4P2S7", "space_group": "C2/c", "property": "electronic permittivity and Born charges", "method": {"name": "HSE06 perturbation theory, with the ions held, on the structure from r²SCAN", "program": "dft", "known_error": "In our tests of HSE06 on 19 crystals without moments, the electronic permittivity was typically 2% from the measured one, and at worst 35% too low."}, "notes": ["Those differ slightly, which adds to the error of any difference between the runs, and can by itself fail a check.", "The indices and the reflectance, at normal incidence, hold well below the gap and above the vibrations, and the polarisability is by Clausius and Mossotti's relation. A single permittivity is a mean over directions, and the single index and the reflectance follow from the mean electronic permittivity. The principal indices are listed lowest first, and the birefringence is their spread.", "Tensors have x along a and y in the plane of a and b, and a Born tensor is that of the atom at its site's listed position, with a row for each direction of the field. An element's sites are numbered in the structure's order.", "The structure's stability wasn't tested in HSE06.", "The remaining notes are on the crystal's structure and ground state.", "r²SCAN puts Cu's and Ag's filled d levels too high, so such a compound's gap is typically 0.6 to 1.1 eV too narrow, and can close."], "caution": "Some of these results are doubtful; see the notes after them.", "values": {"electronic_permittivity": 5.69, "refractive_index": 2.39, "principal_refractive_indices": [2.344, 2.358, 2.453], "birefringence": 0.108, "reflectance_below_the_gap": 0.167, "electronic_polarisability_Å3_per_formula_unit": 40.6, "electronic_permittivity_tensor": [[5.87, 0, -0.21], [0, 5.5, 0], [-0.21, 0, 5.71]], "born_charges_e": [{"site": "Ag1", "mean": 1.15, "tensor": [[1.17, 0.04, 0.01], [0.02, 1.0, 0.1], [-0.21, -0.07, 1.29]]}, {"site": "Ag2", "mean": 1.09, "tensor": [[1.18, -0.17, -0.23], [0.06, 1.07, -0.06], [-0.03, 0.04, 1.03]]}, {"site": "P", "mean": 2.83, "tensor": [[3.39, 0.05, -0.63], [-0.01, 2.72, -0.63], [-0.52, 0.58, 2.4]]}, {"site": "S1", "mean": -1.27, "tensor": [[-1.19, 0, -0.2], [0, -1.19, 0], [-0.16, 0, -1.43]]}, {"site": "S2", "mean": -1.52, "tensor": [[-1.95, -0.55, 0.47], [-0.63, -1.23, 0.22], [0.65, 0.5, -1.37]]}, {"site": "S3", "mean": -1.51, "tensor": [[-1.22, -0.12, 0.09], [-0.09, -1.75, -0.57], [0.03, -0.45, -1.56]]}, {"site": "S4", "mean": -1.42, "tensor": [[-1.99, -0.61, 0.39], [-0.54, -1.21, 0.11], [0.16, 0, -1.08]]}]}, "structure": {"cell": {"a": 10.881, "b": 6.547, "c": 16.333, "beta": 106.73}, "sites": [["Ag", "8f", 0.0394, 0.2153, 0.0538], ["Ag", "8f", 0.2421, 0.2084, 0.662], ["P", "8f", 0.1088, 0.1779, 0.8567], ["S", "4e", 0, -0.0024, 0.25], ["S", "8f", 0.0047, 0.3654, 0.5993], ["S", "8f", 0.1731, 0.064, 0.4359], ["S", "8f", 0.2439, 0.1786, 0.1766]], "relaxed_in": "r²SCAN", "starting_structure": "a measured one from the Crystallography Open Database"}, "ground_state": {"method": "r²SCAN", "program": "dft", "energy_above_hull_meV_per_atom": 0, "magnetic_order": "none"}, "notes_on_the_results": {"notes": ["The field's k-mesh was a little too coarse. So HSE06's response is corrected by two thirds of the change that r²SCAN shows from that mesh to a converged one, since HSE06's electronic permittivity changed by about that share in our tests. Uncorrected, the mean electronic permittivity is 5.52."]}, "run_times": {"this_property": ["HSE06 single point (26 atoms, 9 k-points): 34 s on 16 vCPUs (AMD EPYC).", "HSE06 DFPT permittivity and Born charges with their ground state (26 atoms, 9 k-points): 19 min on 32 vCPUs (AMD EPYC).", "r²SCAN DFPT permittivity and Born charges with their ground state (26 atoms, 9 k-points): 70 s on 16 vCPUs (AMD EPYC).", "r²SCAN DFPT permittivity and Born charges with their ground state (26 atoms, 32 k-points, further k-points of its own for the field's response): 53 s on 16 vCPUs (AMD EPYC).", "Together these used 11 vCPU-hours."]}}